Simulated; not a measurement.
{"formula": "Mg2HfSnN4", "space_group": "P2/m", "property": "band gap under pressure", "method": {"name": "r²SCAN, from cells of slightly less and more volume with the shape and atoms relaxed, at 0 K", "program": "dft", "known_error": "In our tests of r²SCAN on nine mostly stiff crystals without moments, the gap's dE/d ln V was on average 1.0 eV from the measured one and its dE/dP 7 meV per GPa, though a soft crystal's error per GPa can be many times that."}, "notes": ["The slopes leave out spin–orbit coupling, which can change them.", "The remaining notes are on the crystal's structure and ground state.", "The gap in r²SCAN is typically 20 to 30% too narrow, by our tests."], "caution": "Some of these results are doubtful; see the notes after them.", "structure": {"cell": {"a": 5.483, "b": 3.174, "c": 5.492, "beta": 109.88}, "sites": [["Mg", "1a", 0, 0, 0], ["Mg", "1e", 0.5, 0.5, 0], ["Hf", "1f", 0, 0.5, 0.5], ["Sn", "1g", 0.5, 0, 0.5], ["N", "2m", 0.2412, 0, 0.7411], ["N", "2n", 0.2554, 0.5, 0.2601]], "relaxed_in": "r²SCAN", "starting_structure": "a calculated one from the Alexandria database"}, "values": {"gap_slope_with_pressure_meV_per_GPa": null, "gap_slope_with_log_volume_eV": null, "least_direct_gap_slope_with_log_volume_eV": -7.56, "hydrostatic_bulk_modulus_GPa": 184}, "ground_state": {"method": "r²SCAN", "program": "dft", "energy_above_hull_meV_per_atom": 82, "band_gap_eV": 2.14, "band_gap_with_spin_orbit_eV": 2.14, "magnetic_order": "none"}, "notes_on_the_results": {"notes": ["With 2% less and more volume (steps of 0.02 in ln V), and the shape and atoms relaxed, the pressure changes by +3.84 and −3.53 GPa, which is a bulk modulus of 184 GPa. Each 1% of volume changes a by 0.32%, b by 0.29% and c by 0.38%, and the angles too.", "The r²SCAN gap changes by +61 meV when squeezed and by −111 meV when stretched. Those make no single slope, as the bottom of the conduction bands moves to another k-point when stretched. The squeezed side alone gives a dE/d ln V of −3.07 eV and the stretched side −5.54, and neither counts as a result.", "The least direct gap changes by +148 meV when squeezed and by −154 meV when stretched, so its dE/d ln V is −7.56 eV and its dE/dP is 41.0 meV per GPa."]}, "run_times": {"this_property": ["r²SCAN relaxation in a fixed cell, 7 runs (8 atoms, 420 k-points): from 6 s to 13 s (both of those: 3 steps) on 16 vCPUs, summing to 60 s.", "r²SCAN single point with band energies, 3 runs (8 atoms, bands at 96 k-points): from 16 s to 20 s (both of those: 96 k-points) on 4 vCPUs (Intel Xeon), summing to 55 s.", "Together these used 20 vCPU-minutes."]}}